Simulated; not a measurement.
{"series": "A free film of a compound in the phase tetragonal (P4₂/nmc) with (101) faces, 5 layers of cations thick, in a 2×1 cell, at its crystal's own lattice, bare", "what_changes": "the compound", "about": "These values are gathered from the members' own records, and the series may have further members that aren't given here. A pair of members is compared in the methods that have both. The methods disagree on it if two put it in opposite orders, each by more than any stated margin, and it's otherwise too close to tell if one is within that margin. Signs are counted likewise. A percentage is null where the mean size is within the margin. Agreement between methods doesn't show that they're right.", "quantities": [{"quantity": "the mean surface energy of its two faces, in J/m²", "methods_and_checks": ["Single points, in VASP unless another code is named, on r²SCAN+rVV10 structures that the learned potential PET-MAD searched, at 0 K with static nuclei. One-shot HSE06 is HSE06's energy and levels on r²SCAN+rVV10's orbitals, without self-consistency. r²SCAN+rVV10's bare surface energies, as means over Wulff shapes, against 17 measured on oxides, nearly all by calorimetry on powders: 28% off on average (our mark is 25%), and 7 are too large in size; the changes between them are 79% off (mark 50%), and 37 of 49 go the right way. This missed our marks. The measurements disagree too: monoclinic ZrO2 has 3.45 J/m² by its heat of solution (Radha et al., 2009), and 1.93 by that of adsorbing water (Drazin and Castro, 2015). r²SCAN+rVV10's shifts of the outer atoms, against 18 from diffraction on TiO2, Al2O3, MgO and ZnO: 64% off on average (our mark is 40%), and 12 are too large in size; 16 of 18 have the right sign. This missed our marks. A search with twice the effort, from another seed, found a lower form, by over 0.02 J/m², in 0 of 40 bare films that keep their phase. The largest gain was 0.00 J/m², or 0% of their mean surface energy. The records give the forms so found, but a film with no such start may have missed as much."], "members": [{"member": "HfO2", "note": "It isn't the lowest form, as in the face's smallest cell a film that we count as having left this phase lies 0.09 J/m² lower in r²SCAN+rVV10.", "r²SCAN+rVV10": 1.556, "r²SCAN": 1.315, "PBEsol": 1.241, "LDA": 1.476, "one-shot HSE06": 1.202}, {"member": "ZrO2", "r²SCAN+rVV10": 1.46, "r²SCAN": 1.238, "PBEsol": 1.191, "LDA": 1.411, "one-shot HSE06": 1.159}, {"member": "Hf0.5Zr0.5O2", "note": "It isn't the lowest form, as in the face's smallest cell a film that we count as having left this phase lies 0.03 J/m² lower in r²SCAN+rVV10.", "r²SCAN+rVV10": 1.507, "r²SCAN": 1.275, "PBEsol": 1.216, "LDA": 1.442, "one-shot HSE06": 1.179}], "agreement": {"margin": 0.02, "all methods": {"on_each_member's_sign": {"agree": 3, "disagree": 0}, "on_each_pair's_order": {"agree": 2, "disagree": 0, "too_close_to_tell": 1}}, "r²SCAN against r²SCAN+rVV10": {"on_each_member's_sign": {"agree": 3, "disagree": 0}, "on_each_pair's_order": {"agree": 3, "disagree": 0}, "mean_difference": -0.232, "mean_absolute_difference_as_percent_of_the_mean_size": 15.4, "mean_absolute_difference_in_changes_between_members_as_percent_of_their_mean_size": 19.8}, "PBEsol against r²SCAN+rVV10": {"on_each_member's_sign": {"agree": 3, "disagree": 0}, "on_each_pair's_order": {"agree": 3, "disagree": 0}, "mean_difference": -0.292, "mean_absolute_difference_as_percent_of_the_mean_size": 19.3, "mean_absolute_difference_in_changes_between_members_as_percent_of_their_mean_size": 47.9}, "LDA against r²SCAN+rVV10": {"on_each_member's_sign": {"agree": 3, "disagree": 0}, "on_each_pair's_order": {"agree": 3, "disagree": 0}, "mean_difference": -0.0647, "mean_absolute_difference_as_percent_of_the_mean_size": 4.3, "mean_absolute_difference_in_changes_between_members_as_percent_of_their_mean_size": 32.3}, "one-shot HSE06 against r²SCAN+rVV10": {"on_each_member's_sign": {"agree": 3, "disagree": 0}, "on_each_pair's_order": {"agree": 2, "disagree": 0, "too_close_to_tell": 1}, "mean_difference": -0.328, "mean_absolute_difference_as_percent_of_the_mean_size": 21.7, "mean_absolute_difference_in_changes_between_members_as_percent_of_their_mean_size": 55.2}}}, {"quantity": "the film's energy over the compound's usual crystal, in meV per cation", "methods_and_checks": ["Single points, in VASP unless another code is named, on r²SCAN+rVV10 structures that the learned potential PET-MAD searched, at 0 K with static nuclei. One-shot HSE06 is HSE06's energy and levels on r²SCAN+rVV10's orbitals, without self-consistency. r²SCAN+rVV10's bare surface energies, as means over Wulff shapes, against 17 measured on oxides, nearly all by calorimetry on powders: 28% off on average (our mark is 25%), and 7 are too large in size; the changes between them are 79% off (mark 50%), and 37 of 49 go the right way. This missed our marks. The measurements disagree too: monoclinic ZrO2 has 3.45 J/m² by its heat of solution (Radha et al., 2009), and 1.93 by that of adsorbing water (Drazin and Castro, 2015). r²SCAN+rVV10's shifts of the outer atoms, against 18 from diffraction on TiO2, Al2O3, MgO and ZnO: 64% off on average (our mark is 40%), and 12 are too large in size; 16 of 18 have the right sign. This missed our marks. A search with twice the effort, from another seed, found a lower form, by over 0.02 J/m², in 0 of 40 bare films that keep their phase. The largest gain was 0.00 J/m², or 0% of their mean surface energy. The records give the forms so found, but a film with no such start may have missed as much."], "members": [{"member": "HfO2", "note": "It isn't the lowest form, as in the face's smallest cell a film that we count as having left this phase lies 0.09 J/m² lower in r²SCAN+rVV10.", "r²SCAN+rVV10": 562.0, "r²SCAN": 514.5, "PBEsol": 481.0, "LDA": 526.3, "one-shot HSE06": 490.8}, {"member": "ZrO2", "r²SCAN+rVV10": 475.4, "r²SCAN": 431.1, "PBEsol": 416.6, "LDA": 455.1, "one-shot HSE06": 425.6}, {"member": "Hf0.5Zr0.5O2", "note": "It isn't the lowest form, as in the face's smallest cell a film that we count as having left this phase lies 0.03 J/m² lower in r²SCAN+rVV10.", "r²SCAN+rVV10": 518.8, "r²SCAN": 473.0, "PBEsol": 448.8, "LDA": 490.6, "one-shot HSE06": 457.6}], "agreement": {"margin": 3.0, "all methods": {"on_each_member's_sign": {"agree": 3, "disagree": 0}, "on_each_pair's_order": {"agree": 3, "disagree": 0}}, "r²SCAN against r²SCAN+rVV10": {"on_each_member's_sign": {"agree": 3, "disagree": 0}, "on_each_pair's_order": {"agree": 3, "disagree": 0}, "mean_difference": -45.9, "mean_absolute_difference_as_percent_of_the_mean_size": 8.8, "mean_absolute_difference_in_changes_between_members_as_percent_of_their_mean_size": 3.7}, "PBEsol against r²SCAN+rVV10": {"on_each_member's_sign": {"agree": 3, "disagree": 0}, "on_each_pair's_order": {"agree": 3, "disagree": 0}, "mean_difference": -69.9, "mean_absolute_difference_as_percent_of_the_mean_size": 13.5, "mean_absolute_difference_in_changes_between_members_as_percent_of_their_mean_size": 25.6}, "LDA against r²SCAN+rVV10": {"on_each_member's_sign": {"agree": 3, "disagree": 0}, "on_each_pair's_order": {"agree": 3, "disagree": 0}, "mean_difference": -28.1, "mean_absolute_difference_as_percent_of_the_mean_size": 5.4, "mean_absolute_difference_in_changes_between_members_as_percent_of_their_mean_size": 17.8}, "one-shot HSE06 against r²SCAN+rVV10": {"on_each_member's_sign": {"agree": 3, "disagree": 0}, "on_each_pair's_order": {"agree": 3, "disagree": 0}, "mean_difference": -60.7, "mean_absolute_difference_as_percent_of_the_mean_size": 11.7, "mean_absolute_difference_in_changes_between_members_as_percent_of_their_mean_size": 24.7}}}, {"quantity": "the film's gap, in eV", "methods_and_checks": ["Single points, in VASP unless another code is named, on r²SCAN+rVV10 structures that the learned potential PET-MAD searched, at 0 K with static nuclei. One-shot HSE06 is HSE06's energy and levels on r²SCAN+rVV10's orbitals, without self-consistency. The crystals' ionisation energies in HSE06, one-shot or self-consistent, against 9 from photoemission on oxides and GaN: 7% off on average (our mark is 10%), and 3 are too large in size; the changes between them are 71% off (mark 50%), and 24 of 27 go the right way. This missed our marks. A search with twice the effort, from another seed, found a lower form, by over 0.02 J/m², in 0 of 40 bare films that keep their phase. The largest gain was 0.00 J/m², or 0% of their mean surface energy. The records give the forms so found, but a film with no such start may have missed as much. One-shot gaps are wider than self-consistent ones by 10% in TiO2, 32% in CeO2, and within 5% of them in our other compounds that had both."], "members": [{"member": "HfO2", "note": "It isn't the lowest form, as in the face's smallest cell a film that we count as having left this phase lies 0.09 J/m² lower in r²SCAN+rVV10.", "r²SCAN+rVV10": 4.77, "one-shot HSE06": 6.0}, {"member": "ZrO2", "r²SCAN+rVV10": 4.22, "one-shot HSE06": 5.46}, {"member": "Hf0.5Zr0.5O2", "note": "It isn't the lowest form, as in the face's smallest cell a film that we count as having left this phase lies 0.03 J/m² lower in r²SCAN+rVV10.", "r²SCAN+rVV10": 4.38, "one-shot HSE06": 5.63}], "agreement": {"margin": 0.05, "one-shot HSE06 against r²SCAN+rVV10": {"on_each_member's_sign": {"agree": 3, "disagree": 0}, "on_each_pair's_order": {"agree": 3, "disagree": 0}, "mean_difference": 1.24, "mean_absolute_difference_as_percent_of_the_mean_size": 27.8, "mean_absolute_difference_in_changes_between_members_as_percent_of_their_mean_size": 3.6}}}, {"quantity": "the crystal's ionisation energy through the film's faces, as their mean, in eV", "methods_and_checks": ["Single points, in VASP unless another code is named, on r²SCAN+rVV10 structures that the learned potential PET-MAD searched, at 0 K with static nuclei. One-shot HSE06 is HSE06's energy and levels on r²SCAN+rVV10's orbitals, without self-consistency. The crystals' ionisation energies in HSE06, one-shot or self-consistent, against 9 from photoemission on oxides and GaN: 7% off on average (our mark is 10%), and 3 are too large in size; the changes between them are 71% off (mark 50%), and 24 of 27 go the right way. This missed our marks. A search with twice the effort, from another seed, found a lower form, by over 0.02 J/m², in 0 of 40 bare films that keep their phase. The largest gain was 0.00 J/m², or 0% of their mean surface energy. The records give the forms so found, but a film with no such start may have missed as much. One-shot gaps are wider than self-consistent ones by 10% in TiO2, 32% in CeO2, and within 5% of them in our other compounds that had both."], "members": [{"member": "HfO2", "note": "It isn't the lowest form, as in the face's smallest cell a film that we count as having left this phase lies 0.09 J/m² lower in r²SCAN+rVV10.", "r²SCAN+rVV10": 7.67, "one-shot HSE06": 8.38}, {"member": "ZrO2", "r²SCAN+rVV10": 7.58, "one-shot HSE06": 8.29}, {"member": "Hf0.5Zr0.5O2", "note": "It isn't the lowest form, as in the face's smallest cell a film that we count as having left this phase lies 0.03 J/m² lower in r²SCAN+rVV10.", "r²SCAN+rVV10": 7.64, "one-shot HSE06": 8.34}], "agreement": {"margin": 0.05, "one-shot HSE06 against r²SCAN+rVV10": {"on_each_member's_sign": {"agree": 3, "disagree": 0}, "on_each_pair's_order": {"agree": 1, "disagree": 0, "too_close_to_tell": 2}, "mean_difference": 0.707, "mean_absolute_difference_as_percent_of_the_mean_size": 9.3, "mean_absolute_difference_in_changes_between_members_as_percent_of_their_mean_size": 11.1}}}, {"quantity": "the mean surface stress, in N/m", "methods_and_checks": ["Single points, in VASP unless another code is named, on r²SCAN+rVV10 structures that the learned potential PET-MAD searched, at 0 K with static nuclei. One-shot HSE06 is HSE06's energy and levels on r²SCAN+rVV10's orbitals, without self-consistency. It hasn't been checked against measurements. A search with twice the effort, from another seed, found a lower form, by over 0.02 J/m², in 0 of 40 bare films that keep their phase. The largest gain was 0.00 J/m², or 0% of their mean surface energy. The records give the forms so found, but a film with no such start may have missed as much."], "members": [{"member": "HfO2", "note": "It isn't the lowest form, as in the face's smallest cell a film that we count as having left this phase lies 0.09 J/m² lower in r²SCAN+rVV10.", "r²SCAN+rVV10": 5.7}, {"member": "ZrO2", "r²SCAN+rVV10": 4.89}, {"member": "Hf0.5Zr0.5O2", "note": "It isn't the lowest form, as in the face's smallest cell a film that we count as having left this phase lies 0.03 J/m² lower in r²SCAN+rVV10.", "r²SCAN+rVV10": 5.31}]}]}